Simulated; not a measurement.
{"title": "Sb(CH₃)₃(g) → Sb(CH₃)₂* + CH₃*, at an adatom and the nearest rest atom (bare Ge and bare Ge) on Ge(111)-2×2 with adatoms", "sort": "dissociative adsorption", "process": "epitaxy on Ge from the vapour, or its doping, pretreatment or contamination", "equation": "Sb(CH₃)₃(g) → Sb(CH₃)₂* + CH₃*", "surface": "Ge(111)-2×2 with adatoms: one adatom over a second-layer atom (the T4 site) and one rest atom in each 2×2 unit, as a model of the clean face's larger reconstruction. It is clean. The site is an adatom and the nearest rest atom (Ge and Ge), which are bare. In the equation, * marks a group on the surface.", "molecules": ["trimethylantimony"], "series": [{"series": "dissociative adsorption, as the reaction changes (crystal: Ge; face: (111)-2×2 with adatoms; cover of the other sites: none; at an adatom and the nearest rest atom (bare Ge and bare Ge))", "what_changes": "the reaction", "here": "Sb(CH₃)₃(g) → Sb(CH₃)₂* + CH₃*"}, {"series": "dissociative adsorption, as the crystal changes (reaction: Sb(CH₃)₃(g) → Sb(CH₃)₂* + CH₃*; face: (111)-2×2 with adatoms; cover of the other sites: none; site: an adatom and the nearest rest atom)", "what_changes": "the crystal", "here": "Ge, at an adatom and the nearest rest atom (bare Ge and bare Ge)"}], "method": {"slab": "The slab has 8 atomic layers, and was built at the bulk's r²SCAN+rVV10 lattice constants. Its lowest two layers are held, as is the underside's ending of H. The top's reconstruction and cover were chosen, and weren't tested against others. For this record DFT relaxed all but the 36 held atoms of the slab's 111 (Ge₉₉H₁₂), in a periodic cell of 13.86 by 13.86 Å at 60° (1.66 nm²) that is 30 Å high.", "dft": "Plane-wave PAW DFT in our DFT code, with a cutoff of 510 eV (around which the plane waves fade out), a 2×2 mesh of k-points shifted from Γ by 0.5 and 0.5 of a step, Gaussian smearing of 0.02 eV and a dipole correction. Each gas is one molecule in a box, at the same cutoff. Structures were converged on r²SCAN+rVV10's own forces, to 0.03 eV/Å unless a doubt says otherwise, by our optimiser, in which a learned potential only chooses the next point. Each energy is then a single point with a search for lower electronic states, magnetic ones included. The values in HSE06-D3(BJ), rev-vdW-DF2 and RPBE are such single points on r²SCAN+rVV10's structures, and not those methods' own minima or saddles. RPBE has no dispersion term, so can put a state that dispersion binds, as it does a large adsorbed molecule, far too high.", "search": "Paths were searched with the potential PET-MAD (PET-MAD-S 1.6, learned from r²SCAN without spin), with D3(BJ) added. From 4 choices of reacting atoms it relaxed 112 poses with the bonds half made, tried to climb from 16 of them to saddles, and drove the bonds from 10 other starts, and found 5 paths, repeats included. The choices were of these sorts: Sb(CH₃)₂ goes to the Ge adatom and CH₃ to the Ge rest atom; Sb(CH₃)₂ goes to the Ge rest atom and CH₃ to the Ge adatom. 3 of the lowest paths were then tried in DFT. The record gives one that runs downhill from the gas if there is one, and otherwise the lowest, preferring those without side reactions. Each saddle has a negative curvature in DFT, and was followed down on both sides. A lower path, or another reaction altogether, may exist. Any barrier between the gas and the path's start wasn't searched for in DFT.", "zero_point_terms": "They are harmonic, from the vibrations of 16 atoms at and around the reacting bonds, with all the others held. Each is for r²SCAN+rVV10's own states, and needn't suit a method whose value is between others. None is given for a value whose free molecule isn't wholly among those atoms.", "warnings": "The optimiser's points go through the program's interface for dynamics, which can warn of a trajectory's energy whenever the search jumps to an unrelated structure. A real change of electronic state at a given structure shows against its single point, and is then listed as a doubt."}, "known_errors": ["This sort of step missed our check against measurements. Against 3 measured activation energies of hydrides' and HCl's sticking on Si(001) and Ge(001), with zero-point terms added and the lowest of our mechanisms for each, r²SCAN+rVV10 was off by 0.33 eV on average (98% of their mean size), and too low in each. On the same structures the error was 0.26 eV (77%) in HSE06-D3(BJ), 0.21 eV (62%) in rev-vdW-DF2, 0.19 eV (57%) in RPBE. An apparent activation energy of sticking is only a rough measure of the saddle's energy from the gas.", "In 94 random steps of this kind, a second search with two to four times the tries found a path more than 0.1 eV lower, or one with no barrier, in 6, where barriers averaged 1.0 eV. Six slower ones hadn't ended, and neither search can find a mechanism that wasn't among its routes.", "On our structures, mostly of non-metals, VASP's single points repeated 133 of r²SCAN+rVV10's barriers to 0.008 eV on average (1% of their mean size), and 159 reaction energies to 0.012 eV (1%). A finer k-mesh moved such values by under 0.01 eV on average (under 1%), and by 0.17 eV at most.", "Energies are electronic ones, extrapolated to no smearing, with no zero-point, thermal or entropy terms and no spin–orbit coupling. They hold for this slab and coverage, and the slab's size wasn't varied for this case."], "doubts": ["Some of these results are doubtful; see the notes after them."], "reacting_bonds": {"site_and_mechanism": "Sb(CH₃)₂ goes to the Ge adatom and CH₃ to the Ge rest atom", "bonds_to_form": ["Sb112–Ge110", "C113–Ge3"], "bonds_to_break": ["Sb112–C113"]}, "outcome": "One saddle was found on the path.", "values": [{"quantity": "barrier"}, {"quantity": "saddle's energy from the gas"}, {"quantity": "reverse barrier"}, {"quantity": "largest rise"}, {"quantity": "adsorption energy", "definition": "The energy of the adsorbed complex less that of the reactants apart. It's negative where the gas binds, before it reacts. Only places near the reacting sites were searched.", "eV": {"r²SCAN+rVV10": -0.83, "HSE06-D3(BJ)": -1.19, "rev-vdW-DF2": -0.58, "RPBE": 0.19}, "agreement": "The slab's 3 methods with dispersion agree on the sign, and span 0.61 eV, or 73% of r²SCAN+rVV10's value. RPBE, without dispersion, has the opposite sign to r²SCAN+rVV10."}, {"quantity": "reaction energy", "definition": "The energy of the path's end less that of the reactants apart. It's negative where the step releases energy. The product is the minimum in which this path ends, and may not be the lowest.", "eV": {"r²SCAN+rVV10": -1.64, "HSE06-D3(BJ)": -1.87, "rev-vdW-DF2": -1.28, "RPBE": -0.73}, "agreement": "The slab's 3 methods with dispersion agree on the sign, and span 0.59 eV, or 36% of r²SCAN+rVV10's value. RPBE, without dispersion, has the same sign as r²SCAN+rVV10."}], "notes": ["rev-vdW-DF2's values are less sure, since the program warned of the saddle (unconfirmed state).", "RPBE's values are less sure, since the program warned of the saddle (unconfirmed state)."], "states": {"about": "All of these are r²SCAN+rVV10's, unless a key names another method. An atom's number is its place in the cell, and a bonded neighbour is any atom within about 1.3 times the sum of the covalent radii, which at a saddle can be a mere contact. Energies count from the surface before the step, with any arriving gas far away. An imaginary wavenumber is from DFT's curvature along a direction that the optimiser's model gave, so its size is a lower limit. Stiff vibrations are the harmonic ones above 1300 cm⁻¹, of the atoms around the reacting bonds alone. Bader's charges are left out where their basins were doubtful, and on a slab with covalent bonds between like atoms, where their signs can mislead. Löwdin's are on another scale, and are too positive by the electrons that their orbitals miss, as their mean shows. Atoms' moments are Hirshfeld's. A slab's gap and edges are those of the whole thin slab at its k-points, surface states and underside included, so they aren't the material's own. Those points omit Γ, so they can overstate even the slab's gap, and serve only to compare states. Where a molecule has no bound empty level, its LUMO is a state of its box. The dipole is the whole cell's, and is positive where its positive end is on top.", "in_order": [{"state": "the surface before the step", "is": "a minimum", "bonded_neighbours_Å": {"Ge3": "Ge14 2.48, Ge17 2.48, Ge15 2.48", "Ge110": "Ge16 2.59, Ge2 2.62, Ge4 2.63, Ge6 2.63"}, "loewdin_charges_e": {"Ge3": -0.09, "Ge110": 0.11, "mean of all atoms": 0.03}, "gap_eV": {"r²SCAN+rVV10": 0.6, "HSE06-D3(BJ)": 0.87}, "band_edges_from_the_vacuum_eV": {"r²SCAN+rVV10": {"highest_filled": -4.81, "lowest_empty": -4.21}, "HSE06-D3(BJ)": {"highest_filled": -4.88, "lowest_empty": -4.01}}, "dipole_e_Å": -0.26}, {"state": "the arriving gas", "is": "a molecule of SbC₃H₉", "lengths_Å": {"Sb112–C113": 2.16}, "stiff_vibrations_per_cm": [1452, 1459, 3038, 3130, 3134], "bonded_neighbours_Å": {"Sb112": "C121 2.16, C117 2.16, C113 2.16", "C113": "H116 1.09, H114 1.09, H115 1.09, Sb112 2.16"}, "loewdin_charges_e": {"Sb112": 0.75, "C113": -0.71, "mean of all atoms": 0.03}, "homo_lumo_gap_eV": {"r²SCAN+rVV10": 5.38, "HSE06-D3(BJ)": 5.57}}, {"state": "the adsorbed complex", "is": "a minimum off the path, the lowest that was found with the gas whole, which may lie at another site", "energy_eV": -0.83, "lengths_Å": {"Sb112–C113": 2.13, "Sb112–Ge3": 2.64, "Sb112–Ge15": 3.93}, "stiff_vibrations_per_cm": [1437, 1447, 3038, 3138, 3143], "bonded_neighbours_Å": {"Ge3": "Ge14 2.44, Ge15 2.44, Ge17 2.44, Sb112 2.64", "Ge15": "Ge3 2.44, Ge27 2.49, Ge1 2.50, Ge5 2.51", "Sb112": "C113 2.13, C121 2.13, C117 2.13, Ge3 2.64", "C113": "H115 1.09, H114 1.09, H116 1.09, Sb112 2.13"}, "loewdin_charges_e": {"Ge3": -0.02, "Ge15": 0.02, "Sb112": 1.17, "C113": -0.7, "mean of all atoms": 0.03}, "gap_eV": {"r²SCAN+rVV10": 0.26, "HSE06-D3(BJ)": 0.47}, "dipole_e_Å": 0.49, "other_bonds_since_the_reactants": "Ge3–Sb112 formed"}, {"state": "the path's start", "is": "a minimum", "energy_eV": 0.29, "lengths_Å": {"Sb112–Ge110": 4.87, "C113–Ge3": 2.77, "Sb112–C113": 2.2}}, {"state": "the saddle", "is": "a saddle", "lengths_Å": {"Sb112–Ge110": 4.79, "C113–Ge3": 2.16, "Sb112–C113": 2.54}, "angles_deg": {"C113–Sb112–Ge110": 65, "Sb112–C113–Ge3": 165}, "imaginary_wavenumber_per_cm": 305, "stiff_vibrations_per_cm": [1353, 1379, 3001, 3175, 3207], "bonded_neighbours_Å": {"Ge3": "C113 2.16, Ge17 2.43, Ge14 2.43, Ge15 2.43", "Ge110": "Ge6 2.66, Ge4 2.66, Ge2 2.67, Ge16 2.73", "C113": "H116 1.08, H115 1.09, H114 1.09, Ge3 2.16, Sb112 2.54"}, "loewdin_charges_e": {"Ge3": 0.24, "Ge110": 0.03, "Sb112": 0.78, "C113": -0.67, "mean of all atoms": 0.03}, "moments_muB": {"cell": 2.0, "Sb112": 0.2, "Ge109": 0.15, "Ge110": 0.12, "Ge9": 0.11}, "gap_eV": {"r²SCAN+rVV10": 0.1, "HSE06-D3(BJ)": 0.23}, "dipole_e_Å": 0.44}, {"state": "the path's end", "is": "a minimum", "energy_eV": -1.64, "lengths_Å": {"Sb112–Ge110": 2.67, "C113–Ge3": 1.97, "Sb112–C113": 5.24}, "stiff_vibrations_per_cm": [1445, 1446, 3029, 3115, 3121], "bonded_neighbours_Å": {"Ge3": "C113 1.97, Ge14 2.43, Ge15 2.43, Ge17 2.43", "Ge110": "Ge2 2.61, Ge6 2.61, Ge4 2.61, Ge16 2.90, Sb112 2.67", "Sb112": "C121 2.17, C117 2.17, Ge110 2.67", "C113": "H116 1.09, H115 1.09, H114 1.09, Ge3 1.97"}, "loewdin_charges_e": {"Ge3": 0.3, "Ge110": 0.01, "Sb112": 0.56, "C113": -0.67, "mean of all atoms": 0.03}, "gap_eV": {"r²SCAN+rVV10": 0.51, "HSE06-D3(BJ)": 0.78}, "dipole_e_Å": 0.05}]}, "structures": {"about": "Positions in Å of the reacting groups and the atoms that hold them, with the vacuum along +z. The slab is periodic in its plane, so two bonded atoms may be printed a cell apart. The minima and saddles are r²SCAN+rVV10's.", "the path's start": "Ge2 9.35 0.13 18.14; Ge3 5.77 2.01 17.79; Ge4 12.56 2.01 18.14; Ge6 9.37 3.91 18.15; Ge14 6.96 -0.07 17.42; Ge15 3.38 1.99 17.46; Ge16 10.40 2.02 16.93; Ge17 6.98 4.07 17.44; Ge110 10.40 2.01 19.71; Sb112 6.55 1.16 22.56; C113 6.08 1.90 20.55; H114 7.05 2.02 20.06; H115 5.48 1.09 20.12; H116 5.54 2.84 20.60; C117 4.55 0.41 22.89; H118 4.54 -0.23 23.77; H119 3.86 1.24 23.05; H120 4.23 -0.16 22.02; C121 7.31 -0.71 21.80; H122 8.25 -0.54 21.28; H123 7.48 -1.41 22.62; H124 6.58 -1.15 21.11", "the saddle": "Ge2 9.32 0.11 18.11; Ge3 5.78 2.00 18.02; Ge4 12.56 2.00 18.12; Ge6 9.35 3.92 18.13; Ge14 6.94 -0.04 17.39; Ge15 3.42 1.98 17.46; Ge16 10.39 2.02 16.93; Ge17 6.96 4.04 17.42; Ge110 10.39 2.01 19.66; Sb112 6.64 1.10 22.50; C113 6.04 1.85 20.16; H114 7.12 1.87 20.07; H115 5.52 0.89 20.21; H116 5.53 2.74 20.52; C117 4.64 0.36 22.83; H118 4.66 -0.34 23.67; H119 3.96 1.19 23.07; H120 4.28 -0.16 21.94; C121 7.37 -0.76 21.71; H122 8.33 -0.60 21.21; H123 7.51 -1.46 22.53; H124 6.65 -1.18 21.00", "the path's end": "Ge2 9.38 0.19 18.11; Ge3 5.77 2.00 18.24; Ge4 12.47 2.00 18.11; Ge6 9.38 3.81 18.12; Ge14 6.96 0.02 17.46; Ge15 3.48 2.01 17.45; Ge16 10.39 2.00 16.79; Ge17 6.95 3.98 17.47; Ge110 10.40 2.00 19.69; Sb112 10.55 1.53 22.32; C113 5.77 1.99 20.21; H114 6.80 1.98 20.57; H115 5.25 1.10 20.57; H116 5.26 2.88 20.58; C117 9.85 -0.50 22.01; H118 10.00 -1.07 22.93; H119 8.79 -0.49 21.76; H120 10.42 -0.96 21.20; C121 12.64 1.01 22.13; H122 13.24 1.91 22.01; H123 12.95 0.49 23.04; H124 12.78 0.36 21.27"}, "notes_on_the_results": {"doubts": ["The path's start lies 1.11 eV above the adsorbed complex. No path up to it was converged, so a higher saddle may lie there. Or a much easier way may start from that complex.", "The total spin changes between the path's start and the saddle. The crossing between the spin states wasn't calculated, and may lie higher or slow the step.", "The total spin changes between the saddle and the path's end. The crossing between the spin states wasn't calculated, and may lie higher or slow the step.", "The program warned of the electronic state or energy of the path's start (changed order, unconfirmed state).", "The program warned of the electronic state or energy of the saddle (unconfirmed state)."]}, "run_times": ["relaxations with the learned potential PET-MAD and D3(BJ) (111 atoms): 57 s on 8 vCPUs (AMD EPYC).", "search for the step's paths with the learned potential PET-MAD and D3(BJ) (124 atoms): 1,228 s on 16 vCPUs (Intel Xeon).", "r²SCAN+rVV10 relaxation in our DFT code, with the learned potential PET-MAD choosing the steps, 3 runs (111 to 124 atoms): 97 to 1,076 s each on 16 vCPUs (AMD EPYC).", "r²SCAN+rVV10 single point in our DFT code, with a search for lower electronic states, 6 runs (111 to 124 atoms): 331 to 1,324 s each on 16 vCPUs (AMD EPYC, AMD EPYC 9755, Intel Xeon 6975P-C).", "r²SCAN+rVV10 relaxation of a molecule in our DFT code, with the learned potential PET-MAD choosing the steps (13 atoms): 42 s on 8 vCPUs (AMD EPYC).", "r²SCAN+rVV10 single point of a molecule in our DFT code, with a search for lower electronic states (13 atoms): 45 s on 8 vCPUs (AMD EPYC).", "r²SCAN+rVV10 search for saddles and their ends in our DFT code, with the learned potential PET-MAD choosing the steps (124 atoms): 10,130 s on 16 vCPUs (Intel Xeon).", "r²SCAN+rVV10 search for saddles and their ends in our DFT code, with the learned potential PET-MAD choosing the steps (124 atoms): 6,363 s on 32 vCPUs (AMD EPYC).", "r²SCAN+rVV10 single point in our DFT code, with a search for lower electronic states, 4 runs (124 atoms): 287 to 1,223 s each on 32 vCPUs (AMD EPYC, Intel Xeon).", "r²SCAN+rVV10 relaxation in our DFT code, with the learned potential PET-MAD choosing the steps (124 atoms): 340 s on 32 vCPUs (AMD EPYC).", "rev-vdW-DF2 single point of a molecule in our DFT code, with a search for lower electronic states (13 atoms): 38 s on 8 vCPUs (Intel Xeon).", "RPBE single point of a molecule in our DFT code, with a search for lower electronic states (13 atoms): 15 s on 8 vCPUs (Intel Xeon).", "HSE06-D3(BJ) single point of a molecule in our DFT code, with a search for lower electronic states (13 atoms): 32 s on 8 vCPUs (Intel Xeon).", "rev-vdW-DF2 single point in our DFT code, with a search for lower electronic states (111 atoms): 1,041 s on 16 vCPUs (Intel Xeon).", "RPBE single point in our DFT code, with a search for lower electronic states (111 atoms): 260 s on 16 vCPUs (AMD EPYC).", "HSE06-D3(BJ) single point in our DFT code, with a search for lower electronic states (111 atoms): 1,882 s on 32 vCPUs (Intel Xeon).", "rev-vdW-DF2 single points on 3 structures in our DFT code, with a search for lower electronic states (124 atoms): 1,215 s on 32 vCPUs (AMD EPYC).", "RPBE single points on 3 structures in our DFT code, with a search for lower electronic states (124 atoms): 1,554 s on 32 vCPUs (Intel Xeon).", "HSE06-D3(BJ) single points on 3 structures in our DFT code, with a search for lower electronic states (124 atoms): 127 s on one H100.", "r²SCAN+rVV10 force constants by finite differences in our DFT code, 3 runs (111 to 124 atoms): 1,346 to 5,805 s each on 16 vCPUs (AMD EPYC, Intel Xeon, Intel Xeon 6975P-C).", "r²SCAN+rVV10 force constants by finite differences in our DFT code (13 atoms): 210 s on 8 vCPUs (Intel Xeon).", "r²SCAN+rVV10 force constants by finite differences in our DFT code (124 atoms): 13,680 s on 32 vCPUs (AMD EPYC)."]}